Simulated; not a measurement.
{"conductor": "Ir (fcc)", "boundary": "Σ9 (221)[1-10] symmetric tilt boundary", "disorientation_deg": 38.9, "guest": "S", "series": ["The resistance that guests add to the Σ9 (221)[1-10] symmetric tilt boundary of Ir (fcc)", "The resistance that S adds to conductors' grain boundaries"], "method": "Landauer transmission at zero bias between two semi-infinite perfect crystals, from plane-wave PAW DFT in our DFT code, in r²SCAN, PBEsol, LAK (the meta-GGA of Lebeda, Aschebrock and Kümmel) and PBEsol+SOC (with spin–orbit coupling), all on one structure. The junction's potential comes from a slab of 76 atoms, with about 15 Å or more of each crystal, k-points that span 38 Å or more, a Gaussian smearing of 0.1 eV and no search for lower electronic states. Each crystal's potential comes from a bulk run of its own. The plane waves fade out smoothly around 570 eV in r²SCAN, 330 eV in PBEsol, 570 eV in LAK and 330 eV in PBEsol+SOC. The conductance per area, G, is averaged over the electrons' energies at 300 K, with the atoms at rest, and is summed over 806 inequivalent k-points in r²SCAN, which the program refined. With G₁ and G₂ the perfect crystals' ballistic conductances, the specific resistance is 1/G − (1/G₁ + 1/G₂)/2, a formula that takes the arriving electrons' directions to be randomised. 1 fΩ m² is 10⁻¹⁵ Ω m². Those sizes and methods are of the cell with 4.51 guests per nm². The clean boundary has the same cutoffs, in its own repeat.", "structure_found_by": "The clean boundary is flat, ordered and at 0 K. 1,811 trials on interatomic potentials, ranked by the learned potential PET-MAD, proposed its forms. r²SCAN relaxed the best in a periodic bicrystal, whose boundaries are about 12 Å apart, and this is the lowest that ended soundly, or the simplest that ties with it. It was then set between two perfect crystals at r²SCAN's lattice, which were held at the offset of that bicrystal's grains, and r²SCAN relaxed the 20 Å between them again, in a slab with about 7 Å or more of each. At 1.13 guests per nm², a learned potential proposed the guest's sites, r²SCAN relaxed 7 of them, and the lowest sound one was taken. Each denser cell starts from that site in a smaller repeat, with no new search, so it needn't be the lowest form at its coverage, and whether it would form wasn't calculated. Every cell was relaxed as a bicrystal with guests at one of its two boundaries, whose grains could part and slide, and then between perfect crystals as the clean one was. The guests are an ordered array, and not a random one. The dilute guest had no moment over 0.1 μB, so no cell has spin.", "tests": "On 15 ordered grain boundaries in 11 conductors, 25 Å of each crystal in the slab changed the resistance by at most 0.5%. Relaxing a region about 10 Å thicker around each of those boundaries changed its resistance by at most 2%. As a second code, SIESTA with TBtrans repeated 200 of our smaller ordered boundaries in PBEsol, on the same structures and by the same formula. Of those, 95 had a guest, and 183 were drawn at random. It gave no result on 2 more. Our DFT code's whole resistance differed from SIESTA's by a median 1.3%, and by at most 20%. In seven null tests, in which the guest was the host's own atom in a shaken supercell, the resistance came within 1.5% of the clean boundary's, and our margin for a real change is twice that. Without the refined run, what the guests add in the main method moved by a median 0.2% of the clean boundary's resistance, and by at most 3%, in 51 cells of 19 cases. A null test at copper's coherent twin was then 3.6% off, so without that run the margin is 7% at a boundary that reflects under a tenth.", "lab_check": "We found no usable measurement of what a known amount of an impurity adds to a boundary's resistance. On elemental metals' clean boundaries this method missed its lab check, as in earlier studies, since real polycrystals resisted up to several times as much.", "the_dilute_site": {"about": "In r²SCAN, PBEsol and RPBE, on r²SCAN's structures, scaled to each method's lattice, at a fixed length and at 0 K. A negative energy favours the boundary over the guest's lowest site in the bulk. In 20 tests, twice the area moved such an energy by about 0.04 eV on average (3 to 6% of the mean size), and by 0.2 eV at most. The lab check above isn't of these energies.", "sort": "in place of Ir", "distance_from_the_boundary's_plane_A": 0.12, "segregation_energy_eV": {"r²SCAN": -1.55, "PBEsol": -1.48, "RPBE": -1.37}}, "by_coverage": [{"guests_per_nm2": 1.13, "guests'_spacing_along_their_rows_and_between_those_A": [9.8, 9.0], "doubts": ["Some of these results are doubtful; see the notes after them."], "results": {"r²SCAN": {"specific_resistance_fOhm_m2": 0.684, "conductance_per_fOhm_m2": 0.8369, "perfect_crystal's_ballistic_conductance_per_fOhm_m2": 1.96, "percent_of_channels_reflected": 57.2, "program's_estimate_of_the_k_sum's_error_in_the_conductance_percent": 0.9}, "PBEsol": {"specific_resistance_fOhm_m2": 0.659, "conductance_per_fOhm_m2": 0.8582, "perfect_crystal's_ballistic_conductance_per_fOhm_m2": 1.98, "percent_of_channels_reflected": 56.6, "program's_estimate_of_the_k_sum's_error_in_the_conductance_percent": 0.9}, "LAK": {"specific_resistance_fOhm_m2": 0.726, "conductance_per_fOhm_m2": 0.8025, "perfect_crystal's_ballistic_conductance_per_fOhm_m2": 1.92, "percent_of_channels_reflected": 58.3, "program's_estimate_of_the_k_sum's_error_in_the_conductance_percent": 0.8}, "PBEsol+SOC": {"specific_resistance_fOhm_m2": 0.708, "conductance_per_fOhm_m2": 0.8053, "perfect_crystal's_ballistic_conductance_per_fOhm_m2": 1.87, "percent_of_channels_reflected": 57.0, "program's_estimate_of_the_k_sum's_error_in_the_conductance_percent": 0.8}}, "clean_boundary's_specific_resistance_fOhm_m2": {"r²SCAN": 0.634, "PBEsol": 0.61, "LAK": 0.674, "PBEsol+SOC": 0.672}, "added_resistance_fOhm_m2": {"r²SCAN": 0.05, "PBEsol": 0.049, "LAK": 0.052, "PBEsol+SOC": 0.036}, "added_as_percent_of_the_clean": {"r²SCAN": 8, "PBEsol": 8, "LAK": 8, "PBEsol+SOC": 5}, "agreement": "All 4 methods with a value have it raise the resistance, by 5% to 8%.", "in_r²SCAN": {"guest's_neighbours_within_1.25_times_its_shortest_bonds_A": {"Ir": [2.28, 2.28, 2.28, 2.32]}, "widening_over_the_clean_boundary_A": 0.02, "grains'_slide_from_the_start_A": 0.04, "largest_change_in_a_distance_under_3.5_A_from_the_start_A": 0.02, "guest's_Bader_charge_e": -0.2}, "notes_on_the_results": {"doubts": ["In r²SCAN and PBEsol and LAK and PBEsol+SOC this cell or the clean one lacks the second, refined self-consistent run, so their difference is less sure."]}}, {"guests_per_nm2": 2.25, "guests'_spacing_along_their_rows_and_between_those_A": [5.4, 8.2], "doubts": ["Some of these results are doubtful; see the notes after them."], "results": {"r²SCAN": {"specific_resistance_fOhm_m2": 0.701, "conductance_per_fOhm_m2": 0.8259, "perfect_crystal's_ballistic_conductance_per_fOhm_m2": 1.96, "percent_of_channels_reflected": 57.9, "program's_estimate_of_the_k_sum's_error_in_the_conductance_percent": 0.9}, "PBEsol": {"specific_resistance_fOhm_m2": 0.678, "conductance_per_fOhm_m2": 0.8445, "perfect_crystal's_ballistic_conductance_per_fOhm_m2": 1.98, "percent_of_channels_reflected": 57.3, "program's_estimate_of_the_k_sum's_error_in_the_conductance_percent": 0.8}, "LAK": {"specific_resistance_fOhm_m2": 0.742, "conductance_per_fOhm_m2": 0.7933, "perfect_crystal's_ballistic_conductance_per_fOhm_m2": 1.93, "percent_of_channels_reflected": 58.9, "program's_estimate_of_the_k_sum's_error_in_the_conductance_percent": 0.8}, "PBEsol+SOC": {"specific_resistance_fOhm_m2": 0.73, "conductance_per_fOhm_m2": 0.791, "perfect_crystal's_ballistic_conductance_per_fOhm_m2": 1.87, "percent_of_channels_reflected": 57.8, "program's_estimate_of_the_k_sum's_error_in_the_conductance_percent": 0.9}}, "clean_boundary's_specific_resistance_fOhm_m2": {"r²SCAN": 0.634, "PBEsol": 0.61, "LAK": 0.674, "PBEsol+SOC": 0.672}, "added_resistance_fOhm_m2": {"r²SCAN": 0.066, "PBEsol": 0.068, "LAK": 0.068, "PBEsol+SOC": 0.059}, "added_as_percent_of_the_clean": {"r²SCAN": 10, "PBEsol": 11, "LAK": 10, "PBEsol+SOC": 9}, "agreement": "All 4 methods with a value have it raise the resistance, by 9% to 11%.", "in_r²SCAN": {"guest's_neighbours_within_1.25_times_its_shortest_bonds_A": {"Ir": [2.27, 2.27, 2.29, 2.31]}, "widening_over_the_clean_boundary_A": 0.03, "grains'_slide_from_the_start_A": 0.12, "largest_change_in_a_distance_under_3.5_A_from_the_start_A": 0.18, "guest's_Bader_charge_e": -0.19}, "notes_on_the_results": {"doubts": ["In r²SCAN and PBEsol and LAK and PBEsol+SOC this cell or the clean one lacks the second, refined self-consistent run, so their difference is less sure."]}}, {"guests_per_nm2": 4.51, "guests'_spacing_along_their_rows_and_between_those_A": [2.7, 8.2], "doubts": ["Some of these results are doubtful; see the notes after them."], "results": {"r²SCAN": {"specific_resistance_fOhm_m2": 0.792, "conductance_per_fOhm_m2": 0.7667, "perfect_crystal's_ballistic_conductance_per_fOhm_m2": 1.95, "percent_of_channels_reflected": 60.8, "program's_estimate_of_the_k_sum's_error_in_the_conductance_percent": 0.8}, "PBEsol": {"specific_resistance_fOhm_m2": 0.772, "conductance_per_fOhm_m2": 0.7821, "perfect_crystal's_ballistic_conductance_per_fOhm_m2": 1.97, "percent_of_channels_reflected": 60.4, "program's_estimate_of_the_k_sum's_error_in_the_conductance_percent": 0.8}, "LAK": {"specific_resistance_fOhm_m2": 0.832, "conductance_per_fOhm_m2": 0.7398, "perfect_crystal's_ballistic_conductance_per_fOhm_m2": 1.92, "percent_of_channels_reflected": 61.5, "program's_estimate_of_the_k_sum's_error_in_the_conductance_percent": 0.8}, "PBEsol+SOC": {"specific_resistance_fOhm_m2": 0.833, "conductance_per_fOhm_m2": 0.7313, "perfect_crystal's_ballistic_conductance_per_fOhm_m2": 1.87, "percent_of_channels_reflected": 61.0, "program's_estimate_of_the_k_sum's_error_in_the_conductance_percent": 0.9}}, "clean_boundary's_specific_resistance_fOhm_m2": {"r²SCAN": 0.634, "PBEsol": 0.61, "LAK": 0.674, "PBEsol+SOC": 0.672}, "added_resistance_fOhm_m2": {"r²SCAN": 0.158, "PBEsol": 0.162, "LAK": 0.157, "PBEsol+SOC": 0.162}, "added_as_percent_of_the_clean": {"r²SCAN": 25, "PBEsol": 27, "LAK": 23, "PBEsol+SOC": 24}, "agreement": "All 4 methods with a value have it raise the resistance, by 23% to 27%.", "in_r²SCAN": {"guest's_neighbours_within_1.25_times_its_shortest_bonds_A": {"Ir": [2.29, 2.32, 2.32, 2.37], "S": [2.72, 2.72]}, "widening_over_the_clean_boundary_A": 0.02, "grains'_slide_from_the_start_A": 0.18, "largest_change_in_a_distance_under_3.5_A_from_the_start_A": 0.18, "guest's_Bader_charge_e": -0.21}, "notes_on_the_results": {"doubts": ["In r²SCAN and PBEsol and LAK and PBEsol+SOC this cell or the clean one lacks the second, refined self-consistent run, so their difference is less sure."]}}], "the_boundary": {"about": "In r²SCAN, for the clean boundary in the periodic bicrystal. A bond joins atoms within 3.28 Å. An atom is disturbed if its neighbours lie, as a root mean square, over a tenth of the shortest bond from their places in either grain.", "lattice_constants_A": [3.845, 3.845, 3.845], "energy_J_m2": 1.286, "excess_volume_A3_per_A2": 0.3, "repeat's_area_A2": 22.2, "the_boundary's_plane_is": "a glide plane", "disturbed_atoms_per_nm2": 36.1, "net_bonds_missing_per_nm2": 27.1, "shortest_distances_A": {"bicrystal": {"Ir–Ir": 2.56}, "bulk": {"Ir–Ir": 2.72}}}, "structure_at_4.51_guests_per_nm2": {"guest's_place_among_the_atoms_between_counted_from_0": 14, "repeat_in_the_plane_A": [[2.7188, 0.0, 0.0], [0.0, 8.1564, 0.0]], "lower_crystal": {"fills_the_heights_below_A": 2.723, "vectors_A": [[-2.7188, 0.0, 0.0], [0.0, -8.1564, 0.0], [1.3594, 2.2657, 0.6408]], "atoms_A": [["Ir", 0.679, 2.027, 6.248]]}, "atoms_between_A": [["Ir", 2.039, 7.009, 3.044], ["Ir", 0.679, 1.136, 3.695], ["Ir", 2.039, 3.398, 4.317], ["Ir", 0.679, 5.65, 4.973], ["Ir", 2.039, 7.917, 5.598], ["Ir", 0.679, 2.044, 6.245], ["Ir", 2.039, 4.278, 6.916], ["Ir", 0.679, 6.581, 7.5], ["Ir", 2.039, 0.717, 8.166], ["Ir", 0.679, 2.95, 8.891], ["Ir", 2.039, 5.235, 9.376], ["Ir", 0.679, 7.469, 10.006], ["Ir", 2.039, 1.509, 10.77], ["Ir", 2.039, 6.269, 11.902], ["S", 0.679, 4.427, 12.282], ["Ir", 0.679, 2.234, 12.941], ["Ir", 2.039, 0.018, 13.633], ["Ir", 0.679, 5.779, 14.228], ["Ir", 2.039, 3.547, 14.981], ["Ir", 0.679, 1.3, 15.535], ["Ir", 2.038, 7.182, 16.178], ["Ir", 0.679, 4.935, 16.838], ["Ir", 2.038, 2.669, 17.481], ["Ir", 0.679, 0.406, 18.094], ["Ir", 2.038, 6.308, 18.739], ["Ir", 0.679, 4.042, 19.4], ["Ir", 2.038, 1.767, 20.012], ["Ir", 0.679, 7.664, 20.672], ["Ir", 2.038, 5.397, 21.308], ["Ir", 0.679, 3.122, 21.95]], "upper_crystal": {"fills_the_heights_above_A": 22.27, "vectors_A": [[2.7188, 0.0, 0.0], [0.0, 8.1564, 0.0], [-1.3594, -2.2657, 0.6408]], "atoms_A": [["Ir", 2.038, 6.3, 18.745]]}}, "run_times": ["r²SCAN relaxation between two leads, in our DFT code (52 atoms): 10 s on one H200.", "r²SCAN relaxation of a bicrystal and its third vector, in our DFT code, 4 runs (76 to 152 atoms): 44 to 376 s each on 32 vCPUs (AMD EPYC, AMD EPYC 9755, Intel Xeon).", "r²SCAN relaxation between two leads, in our DFT code, 3 runs (52 to 208 atoms): 246 to 1,258 s each on 32 vCPUs (AMD EPYC, AMD EPYC 9755).", "r²SCAN transmission in our DFT code, 2 runs (76 to 304 atoms): 50 to 509 s each on one H100.", "PBEsol transmission in our DFT code (304 atoms): 451 s on one H100.", "LAK transmission in our DFT code, 2 runs (76 to 304 atoms): 53 to 511 s each on one H100.", "PBEsol+SOC transmission in our DFT code, 4 runs (76 to 304 atoms): 120 to 2,118 s each on one H100.", "PBEsol transmission in our DFT code, 3 runs (76 to 152 atoms): 538 to 3,120 s each on 32 vCPUs (AMD EPYC 9755, Intel Xeon).", "r²SCAN transmission in our DFT code, 2 runs (76 to 152 atoms): 1,511 to 9,341 s each on 32 vCPUs (AMD EPYC 9755, Intel Xeon).", "LAK transmission in our DFT code, 2 runs (76 to 152 atoms): 1,702 to 4,061 s each on 32 vCPUs (AMD EPYC 9755, Intel Xeon).", "r²SCAN relaxation of a bicrystal and its third vector, in our DFT code, 2 runs (38 atoms): 33 to 299 s each on 16 vCPUs (AMD EPYC 9755, Intel Xeon)."]}